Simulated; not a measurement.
{"formula": "YbCr2Al20", "space_group": "Fd-3m", "property": "optical response and colour of a metal", "method": {"name": "r²SCAN", "program": "dft", "known_error": "In our tests on 21 metals, its reflectance near 633 nm missed the measured one by 4 percentage points in the median, but by 19 to 28 in copper, TiN and AuAl₂, and in an earlier test by 38 in VN."}, "notes": ["The spectrum is that of independent particles, without local fields or spin–orbit coupling. The free electrons' damping isn't calculated, but taken as 0.1 eV. The transitions between bands are smeared by 0.1 eV, and their lifetimes, which would smooth peaks and dips, are left out.", "A reflectance is a flat surface's at normal incidence, and the colour is that of its mirror reflection in daylight. They and ε are means over polarisations. The film is free-standing and has that mean ε, and the sunlight is AM1.5G. The sphere is far smaller than the wavelength, and a value for a range is a mean over photon energy. The dip is the lowest clear local minimum from 390 to 750 nm, and its place is only rough.", "These are the figures of the magnetic order that is given, and can change much with that order. The plasma energy and colour can be far off if the moments are false. Correlation, which makes the electrons of a narrow f band heavier, is left out, so the real plasma energies are probably lower. r²SCAN misplaces the f levels of Yb, so the transitions from or to them are unreliable.", "The lowest plasmon is taken as the first energy at which ε₁ rises through zero with an ε₂ under 2, or under 5 if that zero is sharp. The strongest peak of energy loss can lie far higher. Over 8 eV ε₁ often grazes zero, so the plasmon can be many eV wide, and another zero could have counted. Its energy hasn't been tested against measurement.", "The remaining notes are on the crystal's structure and ground state.", "r²SCAN binds trivalent Yb too weakly, by about 0.6 eV for each Yb atom beyond its usual error, and divalent YbCl₂ by 0.4, in our tests against measurement. It also puts Yb's filled 4f levels too high, which narrows the gap of a compound of divalent Yb or closes it.", "r²SCAN can give a metal moments that are too large, or that the real one lacks, and can choose the wrong order."], "structure": {"origin_choice": 2, "cell": {"a": 14.33}, "sites": [["Yb", "8a", 0.125, 0.125, 0.125], ["Cr", "16d", 0.5, 0.5, 0.5], ["Al", "16c", 0, 0, 0], ["Al", "48f", 0.4882, 0.125, 0.125], ["Al", "96g", 0.0587, 0.0587, 0.3257]], "relaxed_in": "r²SCAN", "starting_structure": "a measured one from the Crystallography Open Database"}, "values": {"unscreened_plasma_energy_of_free_electrons_eV": 2.86, "lowest_plasmon_eV": 16.63, "interband_onset_eV": null, "reflectance_percent": {"450 nm": 65, "550 nm": 70, "633 nm": 70, "650 nm": 70}, "permittivity_at_633_nm": {"ε1": -14, "ε2": 34}, "dip_in_reflectance": {"wavelength_nm": 450, "reflectance_percent": 65}, "interband_ε2": {"0.5 eV": 151, "0.75 eV": 121, "1 eV": 89, "1.25 eV": 58, "1.5 eV": 45, "2 eV": 33, "3 eV": 22, "5 eV": 6.3}, "plasmonic_quality_−ε1/ε2_at_633_nm": 0.41, "colour_CIELAB": {"L*": 86, "a*": 0, "b*": 3, "C*": 3}, "sunlight_absorbed_by_an_opaque_piece_percent": 28, "daylight_through_a_10_nm_film_percent": 13, "absorption_of_a_small_sphere_in_water_um2_per_um3": {"400 to 700 nm": 9.2, "700 to 1350 nm": 2.5}, "mean_interband_ε2_from_800_to_2500_nm": 88}, "ground_state": {"method": "r²SCAN", "program": "dft", "energy_above_hull_meV_per_atom": 0, "magnetic_order": "ferromagnetic"}, "notes_on_the_results": {"notes": ["With the transitions between bands, the lowest plasmon lies at 16.63 eV, where the mean ε₁ rises through zero and ε₂, with the free electrons' part, is 0.10.", "The mean ε₂ of the transitions between bands is already over 1 at 0.3 eV, the lowest energy that is looked at, so no onset is given. A clear window, in which it stays under 1 just above the plasmon, is looked for only where the plasmon lies under 5 eV.", "The absorption of a small sphere of it in water has no strong, clear peak between 0.5 and 5 eV, but rises to 44 μm² per μm³ by 5 eV. The sphere's plasmon needs ε₁ near −3.5 and a small ε₂."]}, "run_times": {"this_property": ["r²SCAN single point with independent-particle optics (46 atoms, 5×5×5 k-mesh, 249 empty bands, spin-polarised): 32 min on 16 vCPUs (AMD EPYC)."]}}